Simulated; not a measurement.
{"formula": "BiMg2VO6", "space_group": "Pnma", "property": "the electronic and static permittivities, Born charges and optical vibrations at Γ", "method": {"name": "the dielectric response, starting from the crystal as relaxed in PBEsol", "program": "our DFT code", "run_in": "PBEsol", "as_run": ["Our DFT code calculated the response to a field and the vibrations at Γ by perturbation theory in PBEsol, for the relaxed crystal."], "by_quantity": ["birefringence: PBEsol, of the electrons alone, at long wavelengths; in size", "refractive index: PBEsol, of the electrons alone, at long wavelengths"], "in_general": "Perturbation theory gives the electronic permittivity and, except in most magnets, the Born charges. Where it can't take the ground state's functional, another stands in. Harmonic vibrations give the ions' part. Against measurements, r²SCAN's electronic permittivity was typically 5% off (HSE06's 2%), at worst 31% high or 66% low, and the top frequency 3%. Across 120 crystals, r²SCAN's static permittivity was typically 4% off below 20, and 21% above. Our DFT code gives the electrons' response and force constants. A repeat uses VASP. Our own scripts take slopes where runs give only forces or Berry phases, impose symmetry and sum rules, find the modes, and apply Gonze and Lee's formulas."}, "notes": ["Our DFT code calculated the response to a field and the vibrations at Γ by perturbation theory in PBEsol, for the relaxed crystal."], "structure": {"cell": {"a": 12.177, "b": 5.451, "c": 7.926}, "sites": [["Bi", "4c", 0.093, 0.25, 0.0155], ["Mg", "4c", 0.4048, 0.25, 0.1861], ["Mg", "4c", 0.4165, 0.25, 0.7988], ["V", "4c", 0.1982, 0.25, 0.4741], ["O", "4c", 0.253, 0.25, 0.2784], ["O", "4c", 0.298, 0.25, 0.6221], ["O", "8d", 0.0088, 0.5033, 0.8291], ["O", "8d", 0.1173, 0.509, 0.4913]], "relaxed_in": "PBEsol", "starting_structure": "a calculated one from the Materials Project"}, "values": {"electronic_permittivity": 4.1, "static_permittivity": 13.4, "refractive_index": 2.025, "birefringence": 0.151, "lowest_optical_vibration_at_Γ_in_cm⁻¹": 31, "highest_vibration_at_Γ_without_the_longitudinal_shift_in_cm⁻¹": 951, "highest_vibration_at_Γ_with_the_longitudinal_shift_in_cm⁻¹": 951}, "notes_on_the_results": {"notes": ["Electronic permittivity ε∞, with the ions held: 3.91 along a, 4.50 along b and 3.89 along c, with a mean of 4.10. Well below the gap and above the vibrations, the mean gives a refractive index of 2.025, and the birefringence is 0.151.", "Born charges in e, as means over directions, with their range over an element's sites: Bi +3.49, Mg +2.36, V +3.38, O −2.08 to −1.72.", "Static permittivity, with the ions free and the cell held: 9.19 along a, 20.7 along b and 10.2 along c, with a mean of 13.4. Of the 9.28 that the ions add to the mean, 2.97 comes from the vibration at 58 cm⁻¹ (kinetic energy 52% O, 30% Bi and 15% V) and 1.15 from that at 288 cm⁻¹ (83% O and 17% Mg). The polar vibrations' mean frequency, weighted by what each adds and taken over inverse squares, is 90 cm⁻¹.", "Optical vibrations at Γ, without the longitudinal shift, run from 31 to 951 cm⁻¹, and number 117. The lowest one's kinetic energy is 67% Bi and 23% O, and the highest one's 77% O and 21% V. With the field that a long polar wave brings, the polar vibrations reach 946 cm⁻¹ at most, so the highest frequency is still the 951 of one that isn't polar."]}, "run_times": {"this_calculation": ["Our DFT code, PBEsol DFPT Γ-point phonons, permittivity and Born charges with their ground state (40 atoms, 24 k-points, further k-points of its own for the field's response): 1.8 min on 16 vCPUs (AMD EPYC).", "Our DFT code, PBEsol DFPT Γ-point phonons with their ground state (40 atoms, 105 k-points): 3.5 min on 16 vCPUs (AMD EPYC).", "Together these used 84 vCPU-minutes."]}}